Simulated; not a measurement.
{"subject": "A step of wet etching: the Si–O bond of Si(OH)₂–O in the ring Si(OH)₂O(SiH₂O), attacked in water by OH⁻, with 3 further water molecules", "context": "The cluster is a free molecule that stands for one site of strained SiO₂, with no lattice to hold it. The etchant is met in TMAH, KOH and ammonia baths. Clusters and etchants are crossed systematically, so this needn't be a workable etch, and one step's rate isn't a film's etch rate.", "cluster_smiles": "O[Si:1]1(O)O[SiH2][O:2]1", "etchant_smiles": "[OH-:3]", "numbered_atoms": "1 is the centre, 2 leaves it, and 3 or an atom like it attacks. Protons on N, O, S and halogens are free to move, so the names are of the starting forms.", "total_charge": -1, "method": {"search": "A learned potential (OrbMol-v2), with a correction for the solvent that we fitted to DFT, searched at random for the complexes, intermediates and saddles, with protons passing directly or by way of the other molecules. It kept only paths on which the named etchant breaks the named bond, though a water may bind the centre too, and which leave the cluster's other bonds whole. So an attack by another of the molecules, on another bond or on a capping group may be faster. Most of that search ran on a quicker network that we taught to copy the potential, which then refined the lowest. All structures are closed shells, so no path by way of radicals, or of the solid's own electrons and holes, was searched.", "structures_and_vibrations": "B3LYP-D4 in PySCF, in a C-PCM continuum of water with SMD's radii (but at least 2 Å for metals), then converged the lowest candidates, followed each saddle downhill to both its ends by relaxations in short steps, and gave the vibrations, by differences of its forces. Its basis is def2-SVP on H to F, and def2-TZVP on heavier atoms without the main groups' f functions, with diffuse functions on N, chalcogens and halogens. Every structure, vibration and energy here is from DFT or beyond. ", "energies": "Final energies are single points by PySCF, in the def2-TZVPD basis with density fitting, in SMD's continuum of water at 25 °C, with SMD18's radii for Br and I and at least 2 Å for each metal. Elements past Kr have def2's scalar-relativistic core potentials, and there is no other relativity, no spin–orbit coupling and no counterpoise correction. The second continuum is C-PCM, with 1.2 times the van der Waals radii (1.32 Å for H, and at least 2.4 Å for metals) and no surface tensions. The values in a vacuum are on the same structures. There most ions with two or more negative charges don't bind their last electrons, which only the basis holds in. CCSD(T) is a composite estimate of its basis limit in a vacuum, with ωB97M-V's solvation energy added: Hartree–Fock in quadruple zeta, MP2's correlation extrapolated from triple and quadruple zeta (both by PySCF), and Psi4's DLPNO-CCSD(T) less its local MP2 in triple zeta, with its normal cut-offs, but for a tight one on pairs and looser ones on triples. The bases are jun-cc-pV(n+d)Z for H, B to F and Al to Cl, cc-pwCVnZ for the d block, and aug-cc-pwCVnZ less its highest diffuse shell for the heavier p block, with core potentials from Cu on. The d block's outer cores and the heavier p block's d shells are correlated, and other cores are frozen. On 14 small reactions of ours, the local approximation was 0.014 eV (0.6% of their mean size) from canonical CCSD(T) on average, and at most 0.04 eV (3%), and bound every complex a little too weakly.", "charges_and_bond_orders": "Charges, Wiberg's bond orders (both in intrinsic atomic orbitals) and frontier levels are ωB97M-V's in SMD. Atoms are numbered by their lines in that point's own structure, and angles are in degrees.", "free_energies": "A free energy adds to each method's energy the zero-point and thermal terms of a rigid rotor and harmonic oscillator, with Grimme's free-rotor entropy for soft modes, at 1 mol/L. Each state is the lowest arrangement that was found for it, with no symmetry number or entropy of conformers, so values are for one bond. Changes of conformer and of hydrogen bonds, the moves of protons away from an intermediate's centre or within the reactants' and products' complexes, and a metal's uptake of water are all taken to be fast.", "barriers_and_rates": "The barrier is the largest rise in free energy along the path, from the separate reactants, their complex, or any intermediate that is reached before that rise's top. B3LYP-D4, with estimated thermal terms, judges which minima off the path are so reached. But where such a minimum seemed deep enough to raise the barrier, and its way in lay within about 30 kJ/mol of that top, ωB97M-V at 25 °C settles it for all methods. Every method's barrier is along the path that is lowest by ωB97M-V, which needn't be its own lowest. Rates are Eyring's, with no tunnelling or recrossing. The continuum is that of pure water at 25 °C at every temperature, which is a rough stand-in for a hot or concentrated bath, and its own entropy is counted in the energy. Bringing molecules together costs a gas's entropy here, so a barrier from the separate reactants probably grows too fast with temperature, by roughly 15 kJ/mol in 100 K, and these rates give no reliable activation energy."}, "known_errors": "These calculations missed their check against measurements, in every method. On 31 measured rates of molecules in water, ωB97M-V's barriers are 13 kJ/mol (17%) off on average, which is over a hundredfold in rate. It orders 49 of 53 clearly different pairs of molecules' rates rightly, but its differences are about as far off as the measured ones are large. Against 19 etch rates of Si, Ge and their compounds, each taken as one site's barrier, it's 27 kJ/mol (30%) off, and orders only 16 of 21 clear pairs rightly, so it doesn't predict selectivities. Its 22 activation energies are 30 kJ/mol (51%) too low on average. No molecule tested an oxidation, fluoride's attack on Si, or any bond of Si or Ge but Si–O, and nothing tested HfO₂, ZrO₂, a low-k film or any III–V compound but AlN. For Si–O bonds, ωB97M-V's barriers are 13 kJ/mol (19%) too high on average for four methylsiloxanes with H₃O⁺ and OH⁻, but 30 (30%) too low against six etch rates of silica. Water's own path also runs in such a bath, so a barrier above water's doesn't mean that this etchant slows the step. In our own tests, three new searches in place of the one, with an earlier and less thorough way of following them up, moved 102 barriers by 4 kJ/mol (6%) on average, 13 of them by over 10, and by at most 26. Converging and vibrating the structures again in a triple-zeta basis on every atom moved 21 smaller cases' barriers by 1.2 kJ/mol (1.4%) on average, and by at most 4. The forces leave out the grid's response. Adding it, on a finer grid, moved 34 structures' free energies by 0.3 kJ/mol on average (0.4% of a typical barrier), and by at most 3.", "separate_reactants": {"about": "The zero of every level is the cluster alone at 1 mol/L, and the etchant together with its waters at 1 mol/L, each in the continuum.", "cluster": {"centre": "Si2", "centre's_charge": 1.96, "centre's_neighbours": [{"atoms": "Si2–O6", "group": "O(Si), which leaves", "length_ang": 1.675, "bond_order": 0.67, "charge": -1.05, "hydrogen_bonds_accepted": 0}, {"atoms": "Si2–O1", "group": "OH", "length_ang": 1.617, "bond_order": 0.8, "charge": -0.89, "hydrogen_bonds_accepted": 0, "angle_from_the_leaving_atom": 117}, {"atoms": "Si2–O3", "group": "OH", "length_ang": 1.615, "bond_order": 0.79, "charge": -0.9, "hydrogen_bonds_accepted": 0, "angle_from_the_leaving_atom": 112}, {"atoms": "Si2–O4", "group": "O(Si)", "length_ang": 1.676, "bond_order": 0.67, "charge": -1.05, "hydrogen_bonds_accepted": 0, "angle_from_the_leaving_atom": 89}], "highest_filled_eV": -11.445, "lowest_empty_eV": 0.662}, "etchant_with_its_waters": {"molecules": "OH⁻ + 3 H₂O", "highest_filled_eV": -9.85}}, "mechanism": "associative: the centre takes a new group, and the bond breaks afterwards", "lowest_path_found": [{"point": "the reactants' complex", "molecules": "Si₂H₃O₄⁻ + 4 H₂O", "free_energy_at_25_C_kJ_per_mol": {"ωB97M-V": -30.4, "PBE0-D3(BJ)": -32.2, "r²SCAN-D4": -35.5, "LC-ωPBE-D3(BJ)": -24.7, "CCSD(T)": -29.9, "ωB97M-V in C-PCM": -34.2}, "energy_without_thermal_terms_by_ωB97M-V_kJ_per_mol": -105.3, "centre": "Si2", "centre's_charge": 1.86, "centre's_neighbours": [{"atoms": "Si2–O6", "group": "O(Si), which leaves", "length_ang": 1.714, "bond_order": 0.61, "charge": -1.07, "hydrogen_bonds_accepted": 0}, {"atoms": "Si2–O1", "group": "O", "length_ang": 1.571, "bond_order": 1.02, "charge": -1.07, "hydrogen_bonds_accepted": 2, "angle_from_the_leaving_atom": 116}, {"atoms": "Si2–O3", "group": "OH", "length_ang": 1.633, "bond_order": 0.76, "charge": -0.94, "hydrogen_bonds_accepted": 0, "angle_from_the_leaving_atom": 109}, {"atoms": "Si2–O4", "group": "O(Si)", "length_ang": 1.709, "bond_order": 0.62, "charge": -1.07, "hydrogen_bonds_accepted": 0, "angle_from_the_leaving_atom": 87}]}, {"point": "saddle 1", "what": "Between the two ends of its descents, Si2–O7 forms.", "unstable_mode_per_cm": "106i", "that_mode_mostly_changes": ["Si2–O7"], "free_energy_at_25_C_kJ_per_mol": {"ωB97M-V": 4.5, "PBE0-D3(BJ)": 10.3, "r²SCAN-D4": 3.2, "LC-ωPBE-D3(BJ)": 11.9, "CCSD(T)": 9.0, "ωB97M-V in C-PCM": 6.5}, "energy_without_thermal_terms_by_ωB97M-V_kJ_per_mol": -68.8, "note": "By ωB97M-V, with the thermal terms, it lies under a neighbouring minimum, and so is no barrier from that side.", "centre": "Si2", "centre's_charge": 1.82, "centre's_neighbours": [{"atoms": "Si2–O6", "group": "O(Si), which leaves", "length_ang": 1.784, "bond_order": 0.54, "charge": -1.08, "hydrogen_bonds_accepted": 0}, {"atoms": "Si2–O1", "group": "OH", "length_ang": 1.664, "bond_order": 0.71, "charge": -0.92, "hydrogen_bonds_accepted": 0, "angle_from_the_leaving_atom": 99}, {"atoms": "Si2–O3", "group": "O", "length_ang": 1.58, "bond_order": 0.97, "charge": -1.08, "hydrogen_bonds_accepted": 2, "angle_from_the_leaving_atom": 107}, {"atoms": "Si2–O4", "group": "O(Si)", "length_ang": 1.718, "bond_order": 0.62, "charge": -1.06, "hydrogen_bonds_accepted": 0, "angle_from_the_leaving_atom": 84}, {"atoms": "Si2–O7", "group": "OH₂", "length_ang": 2.267, "bond_order": 0.2, "charge": -0.74, "hydrogen_bonds_accepted": 0, "angle_from_the_leaving_atom": 164}]}, {"point": "intermediate 1", "what": "an adduct", "molecules": "Si₂H₅O₅⁻ + 3 H₂O", "free_energy_at_25_C_kJ_per_mol": {"ωB97M-V": 4.5, "PBE0-D3(BJ)": 8.4, "r²SCAN-D4": 1.1, "LC-ωPBE-D3(BJ)": 10.2, "CCSD(T)": 8.7, "ωB97M-V in C-PCM": 7.8}, "energy_without_thermal_terms_by_ωB97M-V_kJ_per_mol": -69.3, "centre": "Si2", "centre's_charge": 1.81, "centre's_neighbours": [{"atoms": "Si2–O6", "group": "O(Si), which leaves", "length_ang": 1.832, "bond_order": 0.5, "charge": -1.08, "hydrogen_bonds_accepted": 0}, {"atoms": "Si2–O1", "group": "O", "length_ang": 1.589, "bond_order": 0.94, "charge": -1.08, "hydrogen_bonds_accepted": 2, "angle_from_the_leaving_atom": 102}, {"atoms": "Si2–O3", "group": "OH", "length_ang": 1.676, "bond_order": 0.69, "charge": -0.93, "hydrogen_bonds_accepted": 0, "angle_from_the_leaving_atom": 95}, {"atoms": "Si2–O4", "group": "O(Si)", "length_ang": 1.724, "bond_order": 0.62, "charge": -1.06, "hydrogen_bonds_accepted": 0, "angle_from_the_leaving_atom": 83}, {"atoms": "Si2–O10", "group": "OH₂", "length_ang": 2.029, "bond_order": 0.31, "charge": -0.71, "hydrogen_bonds_accepted": 0, "angle_from_the_leaving_atom": 165}]}, {"point": "saddle 2", "what": "Between the two ends of its descents, H21 moves from O10 to O1.", "unstable_mode_per_cm": "752i", "that_mode_mostly_changes": ["O1–H21", "O10–H21"], "free_energy_at_25_C_kJ_per_mol": {"ωB97M-V": 10.4, "PBE0-D3(BJ)": 11.6, "r²SCAN-D4": -0.4, "LC-ωPBE-D3(BJ)": 15.6, "CCSD(T)": 17.1, "ωB97M-V in C-PCM": 11.2}, "energy_without_thermal_terms_by_ωB97M-V_kJ_per_mol": -63.4, "centre": "Si2", "centre's_charge": 1.82, "centre's_neighbours": [{"atoms": "Si2–O6", "group": "O(Si), which leaves", "length_ang": 1.726, "bond_order": 0.61, "charge": -1.07, "hydrogen_bonds_accepted": 0}, {"atoms": "Si2–O1", "group": "O", "length_ang": 1.605, "bond_order": 0.9, "charge": -1.06, "hydrogen_bonds_accepted": 1, "angle_from_the_leaving_atom": 120}, {"atoms": "Si2–O3", "group": "OH", "length_ang": 1.676, "bond_order": 0.69, "charge": -0.93, "hydrogen_bonds_accepted": 0, "angle_from_the_leaving_atom": 120}, {"atoms": "Si2–O4", "group": "O(Si)", "length_ang": 1.842, "bond_order": 0.49, "charge": -1.09, "hydrogen_bonds_accepted": 0, "angle_from_the_leaving_atom": 82}, {"atoms": "Si2–O8", "group": "OH₂", "length_ang": 1.949, "bond_order": 0.36, "charge": -0.71, "hydrogen_bonds_accepted": 0, "angle_from_the_leaving_atom": 85}], "other_changing_bonds": [{"atoms": "O1–H21", "length_ang": 1.237, "bond_order": 0.4}, {"atoms": "O10–H21", "length_ang": 1.187, "bond_order": 0.46}]}, {"point": "intermediate 2", "what": "an adduct", "molecules": "Si₂H₆O₅ + OH⁻ + 2 H₂O", "free_energy_at_25_C_kJ_per_mol": {"ωB97M-V": 9.7, "PBE0-D3(BJ)": 10.2, "r²SCAN-D4": -0.8, "LC-ωPBE-D3(BJ)": 13.9, "CCSD(T)": 14.9, "ωB97M-V in C-PCM": 5.8}, "energy_without_thermal_terms_by_ωB97M-V_kJ_per_mol": -72.6, "centre": "Si2", "centre's_charge": 1.85, "centre's_neighbours": [{"atoms": "Si2–O6", "group": "O(Si), which leaves", "length_ang": 1.818, "bond_order": 0.51, "charge": -1.08, "hydrogen_bonds_accepted": 0}, {"atoms": "Si2–O1", "group": "OH", "length_ang": 1.668, "bond_order": 0.71, "charge": -0.92, "hydrogen_bonds_accepted": 0, "angle_from_the_leaving_atom": 95}, {"atoms": "Si2–O3", "group": "OH", "length_ang": 1.64, "bond_order": 0.78, "charge": -0.96, "hydrogen_bonds_accepted": 0, "angle_from_the_leaving_atom": 95}, {"atoms": "Si2–O4", "group": "O(Si)", "length_ang": 1.719, "bond_order": 0.63, "charge": -1.06, "hydrogen_bonds_accepted": 0, "angle_from_the_leaving_atom": 83}, {"atoms": "Si2–O8", "group": "OH₂", "length_ang": 1.883, "bond_order": 0.41, "charge": -0.72, "hydrogen_bonds_accepted": 0, "angle_from_the_leaving_atom": 168}]}, {"point": "saddle 3", "what": "Between the two ends of its descents, H17 moves from O8 to O9 and H19 moves from O9 to O7.", "unstable_mode_per_cm": "891i", "that_mode_mostly_changes": ["O7–H19", "O9–H19"], "free_energy_at_25_C_kJ_per_mol": {"ωB97M-V": 5.0, "PBE0-D3(BJ)": 3.0, "r²SCAN-D4": -10.4, "LC-ωPBE-D3(BJ)": 7.1, "CCSD(T)": 11.7, "ωB97M-V in C-PCM": 1.3}, "energy_without_thermal_terms_by_ωB97M-V_kJ_per_mol": -67.4, "note": "By ωB97M-V, with the thermal terms, it lies under a neighbouring minimum, and so is no barrier from that side.", "centre": "Si2", "centre's_charge": 1.85, "centre's_neighbours": [{"atoms": "Si2–O6", "group": "O(Si), which leaves", "length_ang": 1.826, "bond_order": 0.51, "charge": -1.08, "hydrogen_bonds_accepted": 0}, {"atoms": "Si2–O1", "group": "OH", "length_ang": 1.669, "bond_order": 0.71, "charge": -0.92, "hydrogen_bonds_accepted": 0, "angle_from_the_leaving_atom": 94}, {"atoms": "Si2–O3", "group": "OH", "length_ang": 1.65, "bond_order": 0.75, "charge": -0.95, "hydrogen_bonds_accepted": 0, "angle_from_the_leaving_atom": 94}, {"atoms": "Si2–O4", "group": "O(Si)", "length_ang": 1.721, "bond_order": 0.63, "charge": -1.06, "hydrogen_bonds_accepted": 0, "angle_from_the_leaving_atom": 83}, {"atoms": "Si2–O8", "group": "OH₂", "length_ang": 1.849, "bond_order": 0.44, "charge": -0.74, "hydrogen_bonds_accepted": 0, "angle_from_the_leaving_atom": 169}], "other_changing_bonds": [{"atoms": "O7–H19", "length_ang": 1.249, "bond_order": 0.4}, {"atoms": "O8–H17", "length_ang": 1.067, "bond_order": 0.58}, {"atoms": "O9–H17", "length_ang": 1.436, "bond_order": 0.26}, {"atoms": "O9–H19", "length_ang": 1.18, "bond_order": 0.46}]}, {"point": "intermediate 3", "what": "an adduct", "molecules": "Si₂H₅O₅⁻ + 3 H₂O", "free_energy_at_25_C_kJ_per_mol": {"ωB97M-V": -55.4, "PBE0-D3(BJ)": -49.1, "r²SCAN-D4": -53.8, "LC-ωPBE-D3(BJ)": -49.0, "CCSD(T)": -55.9, "ωB97M-V in C-PCM": -58.5}, "energy_without_thermal_terms_by_ωB97M-V_kJ_per_mol": -137.5, "centre": "Si2", "centre's_charge": 1.85, "centre's_neighbours": [{"atoms": "Si2–O6", "group": "O(Si), which leaves", "length_ang": 1.921, "bond_order": 0.44, "charge": -1.09, "hydrogen_bonds_accepted": 0}, {"atoms": "Si2–O1", "group": "OH", "length_ang": 1.719, "bond_order": 0.6, "charge": -0.9, "hydrogen_bonds_accepted": 1, "angle_from_the_leaving_atom": 172}, {"atoms": "Si2–O3", "group": "OH", "length_ang": 1.674, "bond_order": 0.71, "charge": -0.92, "hydrogen_bonds_accepted": 0, "angle_from_the_leaving_atom": 90}, {"atoms": "Si2–O4", "group": "O(Si)", "length_ang": 1.724, "bond_order": 0.61, "charge": -1.02, "hydrogen_bonds_accepted": 1, "angle_from_the_leaving_atom": 80}, {"atoms": "Si2–O10", "group": "OH", "length_ang": 1.684, "bond_order": 0.67, "charge": -0.89, "hydrogen_bonds_accepted": 1, "angle_from_the_leaving_atom": 90}]}, {"point": "saddle 4", "what": "Between the two ends of its descents, Si2–O6 breaks.", "unstable_mode_per_cm": "171i", "that_mode_mostly_changes": ["Si2–O6"], "free_energy_at_25_C_kJ_per_mol": {"ωB97M-V": -52.4, "PBE0-D3(BJ)": -45.7, "r²SCAN-D4": -51.9, "LC-ωPBE-D3(BJ)": -44.4, "CCSD(T)": -51.5, "ωB97M-V in C-PCM": -56.4}, "energy_without_thermal_terms_by_ωB97M-V_kJ_per_mol": -132.2, "centre": "Si2", "centre's_charge": 1.87, "centre's_neighbours": [{"atoms": "Si2–O6", "group": "O(Si), which leaves", "length_ang": 2.136, "bond_order": 0.29, "charge": -1.06, "hydrogen_bonds_accepted": 1}, {"atoms": "Si2–O1", "group": "OH", "length_ang": 1.67, "bond_order": 0.69, "charge": -0.89, "hydrogen_bonds_accepted": 1, "angle_from_the_leaving_atom": 85}, {"atoms": "Si2–O3", "group": "OH", "length_ang": 1.67, "bond_order": 0.68, "charge": -0.89, "hydrogen_bonds_accepted": 1, "angle_from_the_leaving_atom": 85}, {"atoms": "Si2–O4", "group": "O(Si)", "length_ang": 1.684, "bond_order": 0.68, "charge": -1.05, "hydrogen_bonds_accepted": 0, "angle_from_the_leaving_atom": 77}, {"atoms": "Si2–O10", "group": "OH", "length_ang": 1.689, "bond_order": 0.66, "charge": -0.94, "hydrogen_bonds_accepted": 0, "angle_from_the_leaving_atom": 177}]}, {"point": "the products' complex", "molecules": "Si₂H₅O₅⁻ + 3 H₂O", "free_energy_at_25_C_kJ_per_mol": {"ωB97M-V": -115.3, "PBE0-D3(BJ)": -115.9, "r²SCAN-D4": -124.7, "LC-ωPBE-D3(BJ)": -109.0, "CCSD(T)": -116.4, "ωB97M-V in C-PCM": -123.3}, "energy_without_thermal_terms_by_ωB97M-V_kJ_per_mol": -192.1, "centre": "Si2", "centre's_charge": 1.93, "centre's_neighbours": [{"atoms": "Si2–O6", "group": "O(Si), which leaves", "length_ang": 3.685, "bond_order": 0, "charge": -1.08, "hydrogen_bonds_accepted": 2}, {"atoms": "Si2–O1", "group": "OH", "length_ang": 1.639, "bond_order": 0.74, "charge": -0.92, "hydrogen_bonds_accepted": 0}, {"atoms": "Si2–O3", "group": "OH", "length_ang": 1.639, "bond_order": 0.75, "charge": -0.95, "hydrogen_bonds_accepted": 0}, {"atoms": "Si2–O4", "group": "O(Si)", "length_ang": 1.628, "bond_order": 0.73, "charge": -1.04, "hydrogen_bonds_accepted": 0}, {"atoms": "Si2–O8", "group": "OH", "length_ang": 1.632, "bond_order": 0.76, "charge": -0.95, "hydrogen_bonds_accepted": 0}]}], "barrier": {"at_25_C_kJ_per_mol": {"ωB97M-V": 40.8, "PBE0-D3(BJ)": 43.8, "r²SCAN-D4": 38.7, "LC-ωPBE-D3(BJ)": 40.3, "CCSD(T)": 47.1, "ωB97M-V in C-PCM": 45.3}, "range_over_the_methods_kJ_per_mol": 8.4, "that_range_as_percent_of_ωB97M-V's_barrier": 21, "by_ωB97M-V_it_runs": "from the reactants' complex to saddle 2", "its_parts_by_ωB97M-V_kJ_per_mol": {"energy_in_a_vacuum": 59.0, "the_continuum": -17.1, "zero_point_energy": -8.3, "thermal_enthalpy": -4.0, "minus_T_times_entropy": 11.2}, "the_same_rise_by_the_structures'_B3LYP-D4_kJ_per_mol": 47.6}, "rates": [{"celsius": 25, "barrier_by_ωB97M-V_kJ_per_mol": 40.8, "log10_of_the_rate_per_second_with_1_mol_per_L_of_etchant": {"ωB97M-V": 5.7, "PBE0-D3(BJ)": 5.1, "r²SCAN-D4": 6.0, "LC-ωPBE-D3(BJ)": 5.7, "CCSD(T)": 4.6, "ωB97M-V in C-PCM": 4.9}, "log10_of_the_dilute_rate_constant_from_the_separate_reactants_by_ωB97M-V_L_per_mol_s": "so high that the reactants' meeting would limit it"}, {"celsius": 80, "barrier_by_ωB97M-V_kJ_per_mol": 42.3, "log10_of_the_rate_per_second_with_1_mol_per_L_of_etchant": {"ωB97M-V": 6.6, "PBE0-D3(BJ)": 6.2, "r²SCAN-D4": 7.1, "LC-ωPBE-D3(BJ)": 6.7, "CCSD(T)": 5.7, "ωB97M-V in C-PCM": 5.9}}], "another_path": {"mechanism": "associative: the centre takes a new group, and the bond breaks afterwards", "points": ["the reactants' complex", "saddle 1", "intermediate 1", "saddle 2", "intermediate 2", {"point": "saddle 5", "what": "Between the two ends of its descents, Si2–O6 breaks, H17 moves from O8 to O9 and H19 moves from O9 to O7.", "unstable_mode_per_cm": "342i", "that_mode_mostly_changes": ["O7–H19", "O9–H19"], "free_energy_at_25_C_kJ_per_mol": {"ωB97M-V": 8.1, "PBE0-D3(BJ)": 4.2, "r²SCAN-D4": -6.7, "LC-ωPBE-D3(BJ)": 8.3, "CCSD(T)": 14.1, "ωB97M-V in C-PCM": 5.9}, "energy_without_thermal_terms_by_ωB97M-V_kJ_per_mol": -59.8, "note": "By ωB97M-V, with the thermal terms, it lies under a neighbouring minimum, and so is no barrier from that side.", "centre": "Si2", "centre's_charge": 1.86, "centre's_neighbours": [{"atoms": "Si2–O6", "group": "O(Si), which leaves", "length_ang": 1.84, "bond_order": 0.5, "charge": -1.08, "hydrogen_bonds_accepted": 0}, {"atoms": "Si2–O1", "group": "OH", "length_ang": 1.666, "bond_order": 0.71, "charge": -0.92, "hydrogen_bonds_accepted": 0, "angle_from_the_leaving_atom": 94}, {"atoms": "Si2–O3", "group": "OH", "length_ang": 1.669, "bond_order": 0.71, "charge": -0.92, "hydrogen_bonds_accepted": 0, "angle_from_the_leaving_atom": 94}, {"atoms": "Si2–O4", "group": "O(Si)", "length_ang": 1.715, "bond_order": 0.64, "charge": -1.06, "hydrogen_bonds_accepted": 0, "angle_from_the_leaving_atom": 82}, {"atoms": "Si2–O8", "group": "OH₂", "length_ang": 1.8, "bond_order": 0.47, "charge": -0.75, "hydrogen_bonds_accepted": 0, "angle_from_the_leaving_atom": 172}], "other_changing_bonds": [{"atoms": "O7–H19", "length_ang": 1.345, "bond_order": 0.33}, {"atoms": "O8–H17", "length_ang": 1.059, "bond_order": 0.59}, {"atoms": "O9–H17", "length_ang": 1.446, "bond_order": 0.24}, {"atoms": "O9–H19", "length_ang": 1.115, "bond_order": 0.53}]}, "the products' complex"], "barrier_at_25_C_kJ_per_mol": {"ωB97M-V": 40.8, "PBE0-D3(BJ)": 43.8, "r²SCAN-D4": 38.7, "LC-ωPBE-D3(BJ)": 40.3, "CCSD(T)": 47.1, "ωB97M-V in C-PCM": 45.3}}, "a_third_path": {"mechanism": "associative: the centre takes a new group, and the bond breaks afterwards", "points": ["the reactants' complex", {"point": "saddle 6", "what": "Between the two ends of its descents, Si2–O8 forms and H21 moves from O10 to O1.", "unstable_mode_per_cm": "785i", "that_mode_mostly_changes": ["O1–H21", "O10–H21"], "free_energy_at_25_C_kJ_per_mol": {"ωB97M-V": 11.9, "PBE0-D3(BJ)": 13.5, "r²SCAN-D4": 1.4, "LC-ωPBE-D3(BJ)": 17.6, "CCSD(T)": 18.6, "ωB97M-V in C-PCM": 12.7}, "energy_without_thermal_terms_by_ωB97M-V_kJ_per_mol": -60.2, "centre": "Si2", "centre's_charge": 1.82, "centre's_neighbours": [{"atoms": "Si2–O6", "group": "O(Si), which leaves", "length_ang": 1.726, "bond_order": 0.61, "charge": -1.07, "hydrogen_bonds_accepted": 0}, {"atoms": "Si2–O1", "group": "O", "length_ang": 1.603, "bond_order": 0.91, "charge": -1.05, "hydrogen_bonds_accepted": 1, "angle_from_the_leaving_atom": 121}, {"atoms": "Si2–O3", "group": "OH", "length_ang": 1.669, "bond_order": 0.7, "charge": -0.92, "hydrogen_bonds_accepted": 0, "angle_from_the_leaving_atom": 119}, {"atoms": "Si2–O4", "group": "O(Si)", "length_ang": 1.807, "bond_order": 0.52, "charge": -1.08, "hydrogen_bonds_accepted": 0, "angle_from_the_leaving_atom": 83}, {"atoms": "Si2–O8", "group": "OH₂", "length_ang": 2.03, "bond_order": 0.32, "charge": -0.72, "hydrogen_bonds_accepted": 0, "angle_from_the_leaving_atom": 83}], "other_changing_bonds": [{"atoms": "O1–H21", "length_ang": 1.22, "bond_order": 0.41}, {"atoms": "O10–H21", "length_ang": 1.201, "bond_order": 0.44}]}, "intermediate 2", "saddle 3", "intermediate 3", "saddle 4", "the products' complex"], "barrier_at_25_C_kJ_per_mol": {"ωB97M-V": 42.3, "PBE0-D3(BJ)": 45.7, "r²SCAN-D4": 36.9, "LC-ωPBE-D3(BJ)": 42.3, "CCSD(T)": 48.6, "ωB97M-V in C-PCM": 46.9}}, "net_reaction": {"about": "That bond's reaction with the neutral reagent, between separate molecules in the continuum with no explicit water, each at 1 mol/L but for water, which is pure. Against eight measured equilibria, ωB97M-V's net reactions are 28 kJ/mol (109%) too favourable for the four in which HF replaces a borate's OH, and 6 (47%) off on average for the rest.", "smiles": "O + O[Si]1(O)O[SiH2]O1 >> O[SiH2]O[Si](O)(O)O", "free_energy_at_25_C_kJ_per_mol": {"ωB97M-V": -83.4, "PBE0-D3(BJ)": -82.4, "r²SCAN-D4": -86.9, "LC-ωPBE-D3(BJ)": -82.0, "CCSD(T)": -84.0, "ωB97M-V in C-PCM": -86.4}, "energy_without_thermal_terms_by_ωB97M-V_kJ_per_mol": -110.1}, "other_saddles_or_held_points": {"about": "These are the structures' own B3LYP-D4 energies, with no thermal terms, above the reactants' complex. None is on the paths above.", "list": [{"between": ["the reactants' complex", "intermediate 3"], "is_a_saddle": true, "energy_kJ_per_mol": 54.3, "changing_bonds_ang": ["O–H 1.18", "Si–O 1.99", "O–H 1.06", "O–H 1.25", "O–H 1.46"]}]}, "starts_in_the_search": 9170, "series": ["Si(OH)₂ in a ring of O and SiH₂, in which what changes is the ring's size", "Si(OH)₂–O in the ring Si(OH)₂O(SiH₂O) with each etchant"], "structures_ang": {"the separate cluster": ["O -1.271 0.825 1.403", "Si -0.154 -0.084 0.666", "O 0.462 -1.103 1.757", "O 0.996 0.753 -0.220", "Si 0.536 -0.027 -1.648", "O -0.622 -0.862 -0.741", "H -1.728 1.535 0.924", "H 0.247 -1.018 2.699", "H -0.051 0.883 -2.644", "H 1.585 -0.902 -2.197"], "the reactants' complex": ["O 0.778 -0.278 1.017", "Si -0.771 -0.054 1.164", "O -1.695 -0.702 -0.017", "O -1.478 -0.448 2.669", "Si -1.948 1.139 2.927", "O -1.269 1.561 1.457", "O -0.329 -1.557 -2.168", "O 1.711 -2.280 -0.438", "O 0.664 0.918 -2.925", "O 2.099 1.304 -0.643", "H 1.369 -1.561 0.174", "H -1.227 -1.035 -0.833", "H -3.412 1.319 2.976", "H -1.288 1.768 4.088", "H 0.009 -0.696 -2.512", "H 1.555 -3.112 0.032", "H 0.431 -1.929 -1.659", "H -0.055 1.567 -2.948", "H 1.177 1.132 -2.102", "H 2.074 2.204 -0.284", "H 1.606 0.739 0.025"], "saddle 1": ["O -2.352 0.844 -0.830", "Si -0.737 0.453 -0.904", "O 0.308 1.314 -0.089", "O -0.364 -1.167 -1.338", "Si -0.093 -0.789 -2.943", "O -0.452 0.792 -2.633", "O -1.302 -0.528 1.060", "O 0.987 -1.538 2.112", "O -0.192 2.271 2.315", "O 2.518 0.191 0.691", "H -2.698 1.169 -1.674", "H 1.684 0.640 0.326", "H -1.031 -1.468 -3.865", "H 1.304 -1.033 -3.368", "H -1.908 -1.272 0.918", "H 1.089 -1.324 3.052", "H -0.494 -0.927 1.478", "H -0.033 1.886 1.399", "H -0.813 1.655 2.729", "H 2.945 -0.219 -0.076", "H 1.635 -0.951 1.639"], "intermediate 1": ["O -0.223 -0.755 -0.611", "Si 0.620 0.130 0.404", "O 0.371 1.786 0.458", "O 1.553 -0.556 1.681", "Si 3.007 -0.441 0.868", "O 2.251 0.230 -0.423", "O -2.474 0.022 -1.602", "O 1.014 -1.907 -2.613", "O -3.154 0.991 0.807", "O -0.878 0.038 1.770", "H -2.282 0.704 -2.262", "H 1.046 2.270 -0.039", "H 3.978 0.441 1.558", "H 3.632 -1.760 0.617", "H -1.565 -0.271 -1.240", "H 1.919 -1.564 -2.606", "H 0.568 -1.446 -1.832", "H -3.024 0.676 -0.130", "H -3.928 0.509 1.136", "H -1.758 0.409 1.455", "H -0.673 0.494 2.603"], "saddle 2": ["O 0.219 1.269 0.409", "Si -1.106 0.379 0.236", "O -2.061 0.579 -1.126", "O -2.247 1.320 1.334", "Si -2.446 0.028 2.321", "O -1.443 -0.890 1.356", "O 1.277 0.006 -2.772", "O -0.240 -1.015 -0.815", "O 2.021 -1.826 0.369", "O 2.394 0.658 -0.468", "H 2.341 -0.902 0.155", "H -2.773 1.217 -0.977", "H -3.826 -0.509 2.387", "H -1.922 0.199 3.697", "H 0.902 0.786 -3.209", "H 0.510 -1.443 -0.311", "H 0.199 -0.659 -1.640", "H 1.830 0.364 -2.018", "H 1.982 -1.868 1.336", "H 3.052 1.327 -0.233", "H 1.338 0.980 -0.032"], "intermediate 2": ["O 1.422 1.104 -1.654", "Si 0.296 -0.044 -1.210", "O -1.159 0.467 -0.652", "O 0.634 -1.729 -1.231", "Si 0.079 -1.964 -2.789", "O -0.272 -0.364 -2.907", "O -1.465 1.048 1.869", "O 1.129 -0.012 0.479", "O 0.765 2.287 1.680", "O -0.308 -1.191 2.332", "H 1.361 1.341 -2.590", "H -1.296 0.710 0.327", "H -1.090 -2.870 -2.853", "H 1.136 -2.445 -3.707", "H -2.324 1.375 2.168", "H 0.667 -0.601 1.157", "H 1.139 0.901 0.915", "H 1.203 2.348 2.541", "H -0.174 1.921 1.866", "H -0.898 -0.358 2.251", "H -0.846 -1.928 2.008"], "saddle 3": ["O 1.392 1.139 -1.675", "Si 0.309 -0.042 -1.207", "O -1.181 0.430 -0.677", "O 0.678 -1.722 -1.232", "Si 0.120 -1.972 -2.786", "O -0.261 -0.381 -2.909", "O -1.420 1.132 1.913", "O 1.107 0.036 0.459", "O 0.735 2.190 1.656", "O -0.325 -1.229 2.343", "H 1.314 1.362 -2.613", "H -1.305 0.703 0.274", "H -1.032 -2.901 -2.841", "H 1.181 -2.438 -3.708", "H -2.148 1.666 2.261", "H 0.687 -0.590 1.113", "H 1.058 0.983 0.949", "H 1.215 2.209 2.497", "H -0.346 1.768 1.871", "H -0.888 -0.401 2.304", "H -0.890 -1.942 2.008"], "intermediate 3": ["O 0.747 -1.566 0.067", "Si -0.867 -1.017 -0.153", "O -1.551 -2.455 0.365", "O -0.608 0.314 0.912", "Si -2.145 0.970 0.808", "O -2.606 -0.205 -0.218", "O 1.440 0.923 -2.498", "O 2.836 0.176 -0.162", "O 1.555 1.683 1.842", "O -0.701 -0.796 -1.814", "H 0.944 -2.399 -0.383", "H -2.518 -2.422 0.370", "H -2.122 2.344 0.251", "H -2.831 0.985 2.122", "H 2.020 0.766 -1.720", "H 2.584 0.809 0.545", "H 2.130 -0.514 -0.084", "H 0.766 1.155 1.562", "H 1.764 1.367 2.734", "H 0.675 0.332 -2.325", "H -1.510 -0.451 -2.220"], "saddle 4": ["O -0.388 0.296 1.676", "Si 0.124 1.333 0.471", "O -0.578 1.177 -1.037", "O 1.675 1.980 0.578", "Si 2.627 0.692 0.081", "O 1.368 -0.293 -0.138", "O 0.537 -2.682 -0.825", "O -2.914 -0.904 1.017", "O -1.780 -1.312 -1.533", "O -0.780 2.682 0.937", "H -1.372 -0.421 -1.455", "H -1.253 1.852 -1.207", "H 3.584 0.302 1.147", "H 3.395 1.050 -1.139", "H 1.057 -2.990 -1.581", "H -2.621 -1.132 0.105", "H -2.132 -0.441 1.380", "H 0.931 -1.790 -0.578", "H -1.023 -1.915 -1.344", "H -0.554 3.061 1.797", "H 0.095 -0.544 1.648"], "the products' complex": ["O -2.719 -1.831 1.602", "Si -1.497 -0.907 1.020", "O -0.430 -0.612 2.229", "O -0.756 -1.676 -0.209", "Si 0.679 -1.793 -1.052", "O 1.508 -0.426 -1.059", "O -0.498 2.461 0.046", "O -2.241 0.457 0.521", "O 1.551 0.890 1.174", "O 0.414 1.560 -2.379", "H -2.544 -2.766 1.780", "H 0.362 -0.067 1.982", "H 1.430 -2.912 -0.411", "H 0.273 -2.229 -2.418", "H 0.258 2.131 0.578", "H -1.652 1.240 0.336", "H -0.214 2.257 -0.880", "H 1.637 0.375 0.299", "H 2.442 0.977 1.541", "H 1.121 2.083 -2.783", "H 0.877 0.787 -1.918"], "saddle 5": ["O -1.004 -0.055 2.301", "Si -0.585 -0.879 0.915", "O -1.545 -0.662 -0.433", "O 0.787 -1.904 0.821", "Si -0.020 -3.293 1.283", "O -1.413 -2.439 1.430", "O 0.669 2.768 -2.283", "O 0.450 0.518 0.447", "O -0.556 2.722 -0.154", "O 1.736 0.481 -1.802", "H -1.594 -0.562 2.877", "H -2.236 -1.335 -0.517", "H -0.026 -4.329 0.225", "H 0.504 -3.865 2.544", "H 0.044 2.731 -3.022", "H 1.022 0.393 -0.382", "H -0.014 1.457 0.288", "H -0.232 3.451 0.395", "H -0.030 2.797 -1.134", "H 2.694 0.606 -1.732", "H 1.348 1.400 -2.070"], "saddle 6": ["O 0.092 1.427 0.332", "Si -1.236 0.536 0.233", "O -2.264 0.723 -1.069", "O -2.329 1.437 1.355", "Si -2.494 0.135 2.342", "O -1.507 -0.761 1.338", "O 1.297 0.189 -2.716", "O -0.316 -0.910 -0.855", "O 1.868 -1.723 0.504", "O 2.312 0.741 -0.347", "H 2.194 -0.800 0.291", "H -2.012 0.266 -1.883", "H -3.867 -0.411 2.438", "H -1.933 0.306 3.703", "H 1.828 -0.465 -3.195", "H 0.385 -1.351 -0.302", "H 0.194 -0.554 -1.636", "H 1.851 0.458 -1.925", "H 1.755 -1.740 1.466", "H 2.962 1.401 -0.071", "H 1.218 1.098 -0.005"]}, "run_times": ["search by a learned potential (OrbMol-v2) plus a model of solvation, 4 runs (11 to 21 atoms): 111 to 1,373 s each on 16 vCPUs (AMD EPYC).", "convergence of saddles, with the descents to their ends, by B3LYP-D4 in C-PCM water, in PySCF, 8 runs (21 atoms): 250 to 758 s each on 8 vCPUs (AMD EPYC, Intel Xeon).", "relaxation of the lowest candidates by B3LYP-D4 in C-PCM water, in PySCF, 6 runs (21 atoms): 67 to 275 s each on 8 vCPUs (AMD EPYC, Intel Xeon).", "vibrations by B3LYP-D4 in C-PCM water, in PySCF, 12 runs (13 to 21 atoms): 92 to 557 s each on 16 vCPUs (AMD EPYC, Intel Xeon).", "def2-TZVPD single points in PySCF, in four functionals in SMD water, and in ωB97M-V also in C-PCM and a vacuum, 16 runs (3 to 21 atoms): 18 to 630 s each on 4 vCPUs (AMD EPYC).", "search by a learned potential (OrbMol-v2) plus a model of solvation, 2 runs (3 to 10 atoms): 10 to 257 s each on 4 vCPUs (AMD EPYC).", "relaxation of the lowest candidates by B3LYP-D4 in C-PCM water, in PySCF, 4 runs (3 to 13 atoms): 17 to 208 s each on 4 vCPUs (AMD EPYC).", "vibrations by B3LYP-D4 in C-PCM water, in PySCF, 3 runs (3 to 11 atoms): 7 to 116 s each on 4 vCPUs (AMD EPYC)."]}